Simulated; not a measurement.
{"formula": "BaTe4O9", "space_group": "C2/c", "property": "relaxed structure and ground state", "method": {"name": "r²SCAN0", "program": "dft", "in_general": "The crystal is relaxed with density functional theory in a plane-wave PAW code, using r²SCAN0, a hybrid of r²SCAN with a quarter of exact exchange, with spin. DFT starts from a learned potential's guess (PET-MAD or PET-OMat) where that lies near the starting structure, and from the starting structure too where the guess goes far. A few collinear magnetic orders are tried wherever a moment survives, and the relaxation keeps the starting symmetry unless such an order lowers it. All this is at 0 K, for perfectly ordered crystals, without zero-point energy, spin–orbit coupling, a Hubbard U or long-range dispersion forces. Here r²SCAN relaxes each crystal first and searches its magnetic orders. r²SCAN0 then relaxes it again on a coarser k-mesh, and its energy is corrected to the usual mesh by the change that r²SCAN shows between the two. In HSE06, where we tested it, that leaves an error of about 2 meV per atom in an insulator, and up to 20 in a metal. Where both functionals give a crystal no moments and a gap of over 0.15 eV, and r²SCAN shows that the coarser mesh displaces its structure, that is corrected in the same way."}, "structure": {"cell": {"a": 19.594, "b": 4.541, "c": 23.18, "beta": 113.57}, "sites": [["Ba", "8f", 0.2086, 0.2237, 0.1598], ["Te", "8f", 0.0399, 0.3188, 0.6524], ["Te", "8f", 0.0823, 0.3439, 0.5074], ["Te", "8f", 0.1124, 0.1777, 0.2805], ["Te", "8f", 0.1972, 0.0178, 0.4494], ["O", "8f", 0.0061, 0.4997, 0.0567], ["O", "8f", 0.0608, 0.293, 0.1822], ["O", "8f", 0.0903, 0.2042, 0.7449], ["O", "8f", 0.1131, 0.2575, 0.4357], ["O", "8f", 0.1257, 0.2567, 0.6413], ["O", "8f", 0.1364, 0.3217, 0.0323], ["O", "8f", 0.1668, 0.053, 0.8603], ["O", "8f", 0.2023, 0.2423, 0.2764], ["O", "8f", 0.2388, 0.1772, 0.5501]], "relaxed_in": "r²SCAN0", "starting_structure": "a measured one from the Crystallography Open Database", "before_relaxation": {"space_group": "C2/c", "cell": {"a": 19.535, "b": 4.51, "c": 23.302, "beta": 112.96}, "sites": [["Ba", "8f", 0.2089, 0.2107, 0.1594], ["Te", "8f", 0.0375, 0.3275, 0.6524], ["Te", "8f", 0.0836, 0.3452, 0.5083], ["Te", "8f", 0.1106, 0.1676, 0.2807], ["Te", "8f", 0.1973, 0.0111, 0.4479], ["O", "8f", 0.006, 0.4947, 0.0564], ["O", "8f", 0.0568, 0.2752, 0.182], ["O", "8f", 0.0871, 0.2217, 0.7457], ["O", "8f", 0.112, 0.2554, 0.4341], ["O", "8f", 0.125, 0.2687, 0.6415], ["O", "8f", 0.1365, 0.3125, 0.0308], ["O", "8f", 0.1646, 0.0807, 0.8602], ["O", "8f", 0.2016, 0.2295, 0.2758], ["O", "8f", 0.2388, 0.1763, 0.5533]]}}, "values": {"volume_Å3_per_atom": 16.88, "density_g_per_cm3": 5.56, "formation_energy_eV_per_atom": -1.403, "band_gap_eV": 5.44, "least_direct_gap_eV": 5.54, "magnetic_order": "none"}, "measured": ["Measured at an unlisted temperature: a = 19.535 Å, b = 4.510 Å, c = 23.302 Å and β = 112.96° (Johnston and Harrison, Journal of the American Chemical Society, 2002; COD 4114761). The relaxed volume is the same. In the measured cell, the relaxed fractional coordinates put every atom within 0.14 Å of its measured place."], "notes_on_the_results": {"notes": ["Relaxed BaTe₄O₉: space group C2/c, 56 atoms in the primitive cell, 16.88 Å³ per atom, 5.56 g/cm³", "Neighbours: Ba has 9 O at 2.65 to 3.37 Å [1 more O at 3.68 Å]. Te1 and Te3 have 4 O at 1.82 to 2.21 Å. Te2 has 4 O (3 at 1.81 to 2.02 and 1 at 2.32 Å). Te4 has 4 O (3 at 1.87 to 1.93 and 1 at 2.26 Å). O1 has 3 Te (1 at 1.91, 1 at 2.21 and 1 at 2.32 Å). O2 and O9 have 2 Te (1 at 1.87 to 1.88 and 1 at 2.16 to 2.26 Å) (102 to 124° apart) and 1 Ba at 3.16 to 3.37 Å. O3 and O4 have 2 Te at 1.89 to 2.04 Å (120 to 129° apart). O5 has 1 Te at 1.82 Å and 2 Ba at 2.65 and 2.80 Å. O6 has 1 Te at 1.81 Å and 1 Ba at 2.76 Å. O7 has 2 Te at 1.93 and 2.02 Å (136° apart) and 1 Ba at 2.85 Å. O8 has 1 Te at 1.83 Å and 3 Ba (1 at 2.76, 1 at 2.82 and 1 at 2.95 Å).", "Formation energy: −1.403 eV per atom, from bcc Ba (space group Im-3m), trigonal Te (space group P3_121) and O₂ molecules.", "Magnetism: no moments.", "r²SCAN had relaxed the crystal to 17.14 Å³ per atom.", "Band gap (r²SCAN0): 5.44 eV, indirect, from a point near k = (0.93, 0.47, 0.04) to the zone-boundary point k = (1, 0, 0). The least direct gap is 5.54 eV, at a point near k = (0.93, 0.47, 0.04). On this structure r²SCAN's gap is 3.67 eV, and its least direct gap is 3.78 eV. Here k is in the reciprocal axes of the conventional cell."]}, "run_times": {"this_calculation": ["The learned potential PET-MAD, first guess at the structure, which DFT may not use (56 atoms): 16 s on 4 vCPUs (AMD EPYC).", "r²SCAN single point, 3 runs (56 atoms): from 25 s to 47 s (both of those: 48 k-points) on 16 vCPUs, summing to 2.0 min.", "r²SCAN single point (56 atoms, 5 k-points): 17 s on 4 vCPUs (AMD EPYC).", "r²SCAN relaxation (56 atoms, 12 k-points, 9 steps): 34 s on 16 vCPUs (AMD EPYC).", "r²SCAN0 relaxation (56 atoms, 5 k-points, 10 steps): 4.7 min on 32 vCPUs (AMD EPYC).", "r²SCAN single point with band energies, 3 runs (56 atoms, 12 k-points): from 22 s (bands at 29 k-points) to 59 s (bands at 41 k-points) on 16 vCPUs, summing to 2.1 min.", "r²SCAN0 single point with band energies (56 atoms, 12 k-points, bands at 2 k-points): 2.1 min on 32 vCPUs (AMD EPYC).", "Together these used 4.9 vCPU-hours."]}}